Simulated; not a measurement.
{"formula": "RbGeI3", "space_group": "Pnma", "property": "effective masses", "method": {"name": "r²SCAN+rVV10 without spin–orbit coupling or phonons, as the bare bands' conductivity masses, averaged over each edge's carriers at 300 K", "program": "The DFT code and BoltzTraP2 26.3.1", "known_error": "In our tests against HSE06 with spin–orbit coupling, r²SCAN's mean masses were 8% off for the electrons of 12 semiconductors and 13% off for the holes of nine, which were mostly too light."}, "notes": ["A carrier's mass is the harmonic mean over directions.", "The distance to the next band is the least at one k-point, among the states within 0.1 eV of the edge.", "Spin–orbit coupling on its heavy atoms can change the masses markedly.", "Coordinates of k are in the reciprocal axes of the conventional cell.", "The remaining notes are on the crystal's structure and ground state.", "The gap of a halide in r²SCAN+rVV10 is typically 25 to 35% too narrow, by our tests.", "With spin–orbit coupling a gap in r²SCAN+rVV10 is usually too narrow, so it needn't be nearer the real one than the gap without."], "caution": "The crystal's structure or ground state is in some doubt; see the notes after the results.", "structure": {"cell": {"a": 10.19, "b": 4.445, "c": 16.781}, "sites": [["Rb", "4c", 0.0767, 0.25, 0.1705], ["Ge", "4c", 0.3412, 0.25, 0.9385], ["I", "4c", 0.2098, 0.25, 0.7898], ["I", "4c", 0.3324, 0.25, 0.5014], ["I", "4c", 0.4751, 0.25, 0.1122]], "relaxed_in": "r²SCAN+rVV10", "starting_structure": "a calculated one from the Materials Cloud three-dimensional crystals database, as copied in the data set Massive Atomic Diversity"}, "values": {"electron_mass_mₑ": 0.51, "electron_masses_by_direction_mₑ": {"along b": 0.21, "along a": 0.98, "along c": 42}, "electron_density_of_states_mass_mₑ": 1.6, "effective_density_of_conduction_states_at_300_K_per_cm3": 5.2e+19, "conduction_bottom_at": "zone-boundary point k = (0.5, 0, 0)", "distance_to_the_next_conduction_band_eV": 0.0, "hole_mass_mₑ": 0.94, "hole_masses_by_direction_mₑ": {"along b": 0.68, "along a": 1.0, "along c": 1.3}, "hole_density_of_states_mass_mₑ": 1.5, "effective_density_of_valence_states_at_300_K_per_cm3": 4.4e+19, "valence_top_at": "near k = (0, 0.17, 0)", "distance_to_the_next_valence_band_eV": 0.0}, "ground_state": {"method": "r²SCAN+rVV10", "program": "dft", "energy_above_hull_meV_per_atom": 0, "magnetic_order": "none"}, "notes_on_the_results": {"notes": ["Two bands meet at the conduction bottom, to within 5 meV.", "The remaining notes are on the crystal's structure and ground state.", "The ground state's band edges weren't searched for again with spin–orbit coupling, so its gap with that may be too wide."]}, "run_times": {"this_property": ["r²SCAN+rVV10 single point with band energies, 6 runs (20 atoms, 16 k-points): from 13 s (bands at 22 k-points) to 94 s (bands at 320 k-points) on 16 vCPUs (AMD EPYC), summing to 6.0 min.", "r²SCAN+rVV10 single point with band energies (20 atoms, 16 k-points, bands at 2 k-points): 18 s on 4 vCPUs (AMD EPYC).", "BoltzTraP2, band interpolation and Boltzmann transport (20 atoms, 8 bands, 625 irreducible k-points): 11 s on 4 vCPUs (AMD EPYC).", "Together these used 98 vCPU-minutes."]}}